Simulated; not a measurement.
{"formula": "ZrIr6Ga5", "space_group": "Cmmm", "property": "orbital make-up of the electronic states", "method": {"name": "r²SCAN, with Löwdin's projections of the states", "program": "our DFT code", "known_error": "In our tests on 61 crystals, our DFT code and VASP agreed within 0.05 eV on a centre and 1 point on a share nine times in ten, but another choice of orbitals often changes a share by 10 to 60% of itself, and typically moves a centre by 0.1 eV, or by 0.3 for an early metal's d and 0.7 for a metal's p."}, "notes": ["Our DFT code projects the states on free atoms' orbitals, made orthogonal by Löwdin's method, and our own script averages over energy, so counts and shares are approximate.", "A shell's centre is the mean energy of the middle 80% of its filled states, over all its element's atoms, and its marks are the means around their 10% and 90% points. Its count includes its share of the bonds, so a formally empty shell has one too.", "Energies are from the Fermi level, and states are counted down to −12 eV, or −17 for Zr 4d, Ga 4s and Ga 4p. A shell may have gaps between its marks, so its centre is a mean and needn't be a level. Weight in a distant band can pull a mark far out, and the centre too.", "Densities of states are of both spins, and are converged to about 5%, except beside narrow peaks and in dips. Those at the Fermi level are averaged over about 0.1 eV, so beside a steep edge they take in its tail.", "The rest of the states lies in shells that aren't named, such as most elements' outer s, or in no orbital, as between the atoms. Most metals' empty p shells aren't projected on, so their neighbours' counts and shares take in part of that weight.", "These states are calculated without spin–orbit coupling, which would split Ir 5d."], "structure": {"cell": {"a": 4.15, "b": 12.463, "c": 6.743}, "sites": [["Zr", "2a", 0, 0, 0], ["Ir", "4l", 0, 0.5, 0.2689], ["Ir", "8n", 0, 0.1703, 0.2578], ["Ga", "2d", 0, 0, 0.5], ["Ga", "4i", 0, 0.3325, 0], ["Ga", "4j", 0, 0.3347, 0.5]], "relaxed_in": "r²SCAN", "starting_structure": "a calculated one from the Alexandria database"}, "values": {"filled_shells": {"Zr 4d": {"electrons_per_atom": 2.9, "centre_eV": -3.84, "lower_mark_eV": -6.8, "upper_mark_eV": -1.5}, "Ir 5d": {"electrons_per_atom": 8.1, "centre_eV": -3.2, "lower_mark_eV": -5.8, "upper_mark_eV": -1.2}, "Ga 4s": {"electrons_per_atom": 1.0, "centre_eV": -8.24, "lower_mark_eV": -10.7, "upper_mark_eV": -4.2}, "Ga 4p": {"electrons_per_atom": 2.2, "centre_eV": -4.94, "lower_mark_eV": -9.0, "upper_mark_eV": -1.7}}, "states_at_the_fermi_level_per_eV_per_atom": 0.23, "mean_states_per_eV_per_atom_in_ranges_from_the_fermi_level": {"−1.5 to 0 eV": 0.49, "−0.3 to 0 eV": 0.26, "0 to 0.3 eV": 0.23, "0 to 1.5 eV": 0.36}, "shares_at_the_fermi_level_percent": {"Ir 5d": 58, "Ga 4p": 18, "Zr 4d": 7, "Ga 4s": 5, "the rest": 12}, "states_at_the_fermi_level_per_eV_per_atom_of_its_element": {"Zr 4d": 0.19, "Ir 5d": 0.27, "Ga 4s": 0.029, "Ga 4p": 0.1}}, "ground_state": {"method": "r²SCAN", "program": "our DFT code", "energy_above_hull_meV_per_atom": 50, "magnetic_order": "none"}, "notes_on_the_results": {"notes": ["Within 1.5 eV of the Fermi level the density of states, per eV and atom and averaged over about 0.1 eV, is highest (1.01) at the lower end of that range. Within 1.5 eV of the Fermi level it is lowest (0.23) at +0.15 eV."]}, "run_times": {"this_property": ["Our DFT code, r²SCAN single point with density of states (12 atoms, 486 k-points, 2,890-point k-mesh for the density of states): 34 s on 16 vCPUs (AMD EPYC)."]}}